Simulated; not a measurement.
{"formula": "KLiYF5", "space_group": "P2_1/c", "property": "lattice thermal conductivity", "of": {"temperature_K": 600}, "method": {"name": "the phonons' Boltzmann equation with three-phonon, four-phonon and isotope scattering, and wave-like tunnelling between branches, on forces from r²SCAN", "program": "The DFT code, phono3py 4.13 and FourPhonon 1.3, with our own scripts for the force constants", "known_error": "In our tests near 300 K, some in PBEsol, crystals that were too anharmonic for this method or had imaginary modes came out at 0.3 to 4 times the measured value."}, "notes": ["Wavevectors q are in the reciprocal axes of the conventional cell.", "The remaining notes are on the crystal's structure and ground state.", "The gap of a halide in r²SCAN is typically 25 to 35% too narrow, by our tests."], "caution": "Some of these results are doubtful; see the notes after them.", "values": {"conductivity_W_per_m_K": null}, "structure": {"cell": {"a": 6.447, "b": 11.697, "c": 6.269, "beta": 113.58}, "sites": [["K", "4e", 0.0551, 0.1508, 0.0408], ["Li", "4e", 0.4394, 0.745, 0.5391], ["Y", "4e", 0.3176, 0.5026, 0.18], ["F", "4e", 0.044, 0.5095, 0.8249], ["F", "4e", 0.276, 0.6966, 0.2218], ["F", "4e", 0.2908, 0.175, 0.7834], ["F", "4e", 0.3345, 0.5331, 0.549], ["F", "4e", 0.4619, 0.1058, 0.4627]], "relaxed_in": "r²SCAN", "starting_structure": "a measured one from the Crystallography Open Database"}, "ground_state": {"method": "r²SCAN", "program": "dft", "energy_above_hull_meV_per_atom": 0, "magnetic_order": "none"}, "notes_on_the_results": {"notes": ["The conductivity isn't settled, since at 600 K the calculated widths of its phonons are on average 10.2% of their frequencies, and we trust this perturbation theory only up to 8%. The fitted force constants give no imaginary phonon.", "The solution itself came to 1.30 W/(m K), as a mean over directions. That and the figures below may be far off, and count as no values. In our tests, crystals that were too anharmonic mostly came out at 0.4 to 0.9 times their measured conductivities, but CuI at 4 times. The force constants were fitted to the forces in 70 randomly displaced supercells, with Born charges found by perturbation theory with r²SCAN.", "By direction, the solution came to 1.34 W/(m K) along a, 1.16 along b and 1.41 along c.", "The heat capacity is 2.94 MJ/(m³ K). In displacements as large as classical thermal motion's, the cubic forces are 30% of the harmonic ones. The strongest bonds set that figure, which says little of a loosely held atom. Over all the modes, most of which carry little heat, the phonons' widths are on average 10.2% of their frequencies. Four-phonon collisions make 19% of the scattering of those that carry the heat.", "Half of the heat is carried by phonons below 47 cm⁻¹, and nine tenths below 189, in a spectrum that reaches 573. Half is carried by free paths of over 6.0 nm, in modes that hold 0.53% of the heat capacity. Half is carried by phonons that are faster than 2.6 km/s, and half by those that live longer than 2.0 ps. These medians follow whichever modes still carry the heat, so more scattering can raise them.", "By frequency, in steps of 50 cm⁻¹ from zero, the shares of the heat are 51, 29, 7, 4, 2, 2 and 1%, with 4% above 350. By branch, counted from the lowest at each wavevector, the first 6 carry 17, 26, 19, 5, 8 and 2%, and the other 90 together 22%.", "These are the 8 modes with the largest shares of the heat on this mesh of 147 wavevectors, each with its number of equivalent wavevectors, its frequency, speed and lifetime, and their joint share: branch 3 at q = (1/7, 0, 0), ×2, 46 cm⁻¹, 5.7 km/s, 4.6 ps, 5.0%; branch 2 at q = (0, 0, 1/7), ×2, 26 cm⁻¹, 3.1 km/s, 11 ps, 3.7%; branch 3 at q = (1/7, 0, −1/7), ×2, 44 cm⁻¹, 4.7 km/s, 4.7 ps, 3.7%; branch 3 at q = (0, 0, 1/7), ×2, 45 cm⁻¹, 5.4 km/s, 3.2 ps, 3.3%; branch 2 at q = (1/7, 0, 0), ×2, 24 cm⁻¹, 3.0 km/s, 9.5 ps, 3.0%; branch 2 at q = (1/7, 1/3, 0), ×4, 38 cm⁻¹, 2.8 km/s, 4.6 ps, 2.6%; branch 2 at q = (1/7, 0, −1/7), ×2, 24 cm⁻¹, 2.7 km/s, 8.9 ps, 2.3%; branch 2 at q = (0, 1/3, 1/7), ×4, 37 cm⁻¹, 2.7 km/s, 4.3 ps, 2.3%. The modes nearest Γ also stand for the longer waves that the mesh misses, so their shares, and those of the lowest frequencies, depend on the mesh. The four-phonon rates are sampled at random, so the lifetime and share of a mode that is scattered mostly that way can be far off.", "It would be 12% higher without four-phonon scattering, the same with one isotope of each element, and the same by relaxation times, which treat every collision as resisting the flow. Tunnelling between modes gives 53% of it, or 0.69 W/(m K), which is left out of the shares of the heat above. Our own correction for the longest sound waves, which phono3py's mesh samples poorly, gives 9% of the conductivity. In grains of 100 nm, whose walls scatter every phonon, it is 1.24 W/(m K), or 95% as much. That includes 0.69 W/(m K) of tunnelling, which was calculated again with the walls' scattering added to the modes' widths. Of the heat in those grains, tunnelling aside, half is carried below 53 cm⁻¹ and nine tenths below 207, and the lowest three branches carry 59%. With tunnelling, the conductivity within such a grain is 1.26 W/(m K) along a, 1.12 along b and 1.34 along c. Tunnelling isn't calculated again for the mean values without four-phonon scattering and with one isotope of each element, but is held at 0.69 W/(m K).", "By the fitted force constants, the lowest optical mode at Γ is 56 cm⁻¹, moving the atoms mostly along a, with 48% of its kinetic energy on Y, 36% on F and 16% on K; and the lowest mode of the waves that double the cell, at q = (0, 1/2, 0), is 36 cm⁻¹, moving the atoms mostly along a, with 42% of its kinetic energy on Y, 40% on F and 16% on K. Under 40 cm⁻¹ the fit can be off by tens of cm⁻¹, and can hide a weak instability. A mode can be low because its atoms are heavy, so these shares needn't show which atom is held most loosely.", "At 600 K its phonons are strongly damped. Heat then also shifts their frequencies, which is left out, and can change the value by a third or more.", "A separate calculation of its harmonic spectrum, by frozen waves, found no imaginary mode at its own wavevectors."]}, "run_times": {"this_property": ["Drawing of randomly displaced supercells: 5 s on 4 vCPUs (AMD EPYC).", "r²SCAN single point, 74 runs: from 7 s (96 atoms, 2 k-points) to 38 s (160 atoms, 6 k-points) on 16 vCPUs (AMD EPYC), summing to 18 min.", "r²SCAN DFPT permittivity and Born charges with their ground state (32 atoms, 24 k-points, further k-points of its own for the field's response): 25 s on 16 vCPUs (AMD EPYC).", "phono3py and FourPhonon, phonon Boltzmann transport with three-phonon scattering and randomly sampled four-phonon processes, after a fit of force constants to given forces (32 atoms, 147 three-phonon q-points): 19 min on 16 vCPUs (AMD EPYC).", "Together these used 9.9 vCPU-hours."]}}